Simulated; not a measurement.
{"formula": "Cs2PbBrCl3", "space_group": "I4mm", "property": "relaxed structure and formation energy", "method": {"name": "r²SCAN+rVV10", "program": "dft"}, "notes": ["A learned potential took the relaxation's first steps, and DFT finished it. No distortion of lower symmetry was looked for, except any that an order of spins or orbitals brings, so the crystal may be unstable against one.", "The values with spin–orbit coupling rest on a further run, with no atom moved. All the others leave it out. In our tests on four compounds of Pb, formation energies lay 0.12 eV per atom below measured enthalpies on average without the coupling, and 0.03 below with it.", "The hull is built from a list of measured and predicted phases of these elements, in the same method. Most of those were relaxed by a learned potential and then loosely by DFT, which in a few left the potential's cell as it was.", "Without spin–orbit coupling, which lowers free atoms of Tl, Pb, Bi and Po, the cohesive energy is too high.", "A label such as Cs1 counts that element's sites, in the structure's order.", "The formation energy is relative to bcc Cs, fcc Pb, solid Br₂ and Cl₂ molecules.", "Our list of phases has no other structure of this formula, so none was compared.", "Without spin–orbit coupling, the gap in r²SCAN+rVV10 of a halide of Tl or Pb is typically about 10% too narrow.", "With spin–orbit coupling a gap in r²SCAN+rVV10 is usually too narrow, so it needn't be nearer the real one than the gap without."], "values": {"formation_energy_eV_per_atom": -1.878, "energy_above_hull_meV_per_atom": 22, "cohesive_energy_eV_per_atom": 3.32, "band_gap_eV": 2.86, "gap_is_direct": true, "least_direct_gap_eV": 2.86, "density_g_per_cm3": 3.98, "volume_Å3_per_atom": 39.34, "magnetic_order": "none", "formation_energy_with_spin_orbit_eV_per_atom": -1.835, "band_gap_with_spin_orbit_eV": 1.96, "least_direct_gap_with_spin_orbit_eV": 1.96, "dimensions_of_bonding": 3, "is_polar": true, "nearest_neighbours_Å": {"Pb–Cl": 2.8, "Pb–Br": 3.02, "Cs–Cl": 3.42, "Cs–Br": 3.48}, "neighbours": {"Cs1": "1 Br at 3.48 Å and 8 Cl (4 at 3.66 and 4 at 3.99 Å)", "Cs2": "5 Cl (1 at 3.42 and 4 at 3.75 Å) and 4 Br at 3.98 Å", "Pb": "5 Cl (4 at 2.80 and 1 at 2.83 Å) and 1 Br at 3.02 Å [PbCl₅Br octahedron]", "Br": "1 Pb at 3.02 Å and 5 Cs (1 at 3.48 and 4 at 3.98 Å)", "Cl1": "1 Pb at 2.83 Å and 5 Cs (1 at 3.42 and 4 at 3.99 Å)", "Cl2": "2 Pb at 2.80 Å (178° apart) and 4 Cs (2 at 3.66 and 2 at 3.75 Å)"}, "lowest_mixture_of_other_formulas": [{"formula": "CsPb2Cl5", "space_group": "I4/mcm", "share_of_atoms": 0.49, "formation_energy_eV_per_atom": -1.71, "structure_is_from": "the Materials Project"}, {"formula": "CsBr", "space_group": "Pm-3m", "share_of_atoms": 0.286, "formation_energy_eV_per_atom": -2.06, "structure_is_from": "the Materials Project"}, {"formula": "Cs4PbCl6", "space_group": "R-3c", "share_of_atoms": 0.225, "formation_energy_eV_per_atom": -2.113, "structure_is_from": "the Materials Project"}], "energy_above_that_mixture_meV_per_atom": 22}, "structure": {"cell": {"a": 5.595, "c": 17.595}, "sites": [["Cs", "2a", 0, 0, 0], ["Cs", "2a", 0, 0, 0.2755], ["Pb", "2a", 0, 0, 0.6305], ["Br", "2a", 0, 0, 0.802], ["Cl", "2a", 0, 0, 0.4697], ["Cl", "4b", 0, 0.5, 0.1339]], "relaxed_in": "r²SCAN+rVV10", "before_relaxation": {"source": "a calculated one from the Open Quantum Materials Database", "space_group": "I4mm", "cell": {"a": 5.675, "c": 17.894}, "sites": [["Cs", "2a", 0, 0, 0], ["Cs", "2a", 0, 0, 0.2807], ["Pb", "2a", 0, 0, 0.6325], ["Br", "2a", 0, 0, 0.8028], ["Cl", "2a", 0, 0, 0.473], ["Cl", "4b", 0, 0.5, 0.1356]]}}, "notes_on_the_results": {"notes": ["Through its 1 Br and 5 Cl, Pb shares corners with 4 Pb (Pb–Cl–Pb 178°). That count leaves out Cs.", "No moments survive from a start with parallel spins.", "The band gap is direct, at the zone-boundary point k = (0.5, 0.5, 0). Here k is in the reciprocal axes of the conventional cell."], "on_the_method": {"known_error": "On compounds with a large volume per atom in our tests, it missed measured formation enthalpies by 0.06 eV per atom and volumes by 1.7% on average. Its competing phases and elements may have used any of our builds. Put on one zero, their energies agreed within 0.13 meV per atom in nine of ten, but about one magnetic run in fifty ended in another state."}}, "run_times": {"relaxation_and_ground_state": ["The learned potential PET-MAD, first guess at the structure, which DFT may not use (7 atoms): 15 s on 4 vCPUs (AMD EPYC).", "r²SCAN+rVV10 single point, 2 runs (7 atoms, 32 k-points): 9 s (spin-polarised) and 10 s on 4 vCPUs.", "r²SCAN+rVV10 relaxation (7 atoms, 32 k-points, 7 steps): 18 s on 4 vCPUs (Intel Xeon).", "r²SCAN+rVV10 relaxation (7 atoms, 147 k-points, 5 steps): 14 s on 16 vCPUs (Intel Xeon).", "r²SCAN+rVV10 single point with band energies, 2 runs (7 atoms, 32 k-points): 17 s (bands at 16 k-points) and 25 s (bands at 51 k-points) on 4 vCPUs (Intel Xeon).", "r²SCAN+rVV10+SOC single point with band energies, 2 runs (7 atoms, 32 k-points): 10 s (bands at 8 k-points) and 16 s (with a search for the band edges over many further k-points) on 16 vCPUs (Intel Xeon).", "Together these used 17 vCPU-minutes."]}}